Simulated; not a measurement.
{"formula": "Ag2Bi2O2SeS", "space_group": "P4mm", "property": "electronic permittivity and Born charges", "method": {"name": "HSE06 perturbation theory, with the ions held, on the structure from r²SCAN", "program": "dft", "known_error": "In our tests of HSE06 on 19 crystals without moments, the electronic permittivity was typically 2% from the measured one, and at worst 35% too low."}, "notes": ["The indices and the reflectance, at normal incidence, hold well below the gap and above the vibrations, and the polarisability is by Clausius and Mossotti's relation. A single permittivity is a mean over directions, and the single index and the reflectance follow from the mean electronic permittivity. The principal indices are listed lowest first, and the birefringence is their spread.", "Tensors have x along a and y in the plane of a and b, and a Born tensor is that of the atom at its site's listed position, with a row for each direction of the field. An element's sites are numbered in the structure's order.", "The structure's stability wasn't tested in HSE06.", "The remaining notes are on the crystal's structure and ground state.", "The ground state's two gaps alone don't show whether spin–orbit coupling has inverted the bands.", "r²SCAN puts Cu's and Ag's filled d levels too high, so such a compound's gap is typically 0.6 to 1.1 eV too narrow, and can close.", "With spin–orbit coupling a gap in r²SCAN is usually too narrow, unless the bands are inverted, so it needn't be nearer the real one than the gap without."], "caution": "Some of these results are doubtful; see the notes after them.", "values": {"electronic_permittivity": 9.55, "refractive_index": 3.09, "principal_refractive_indices": [2.987, 3.141, 3.141], "birefringence": 0.154, "reflectance_below_the_gap": 0.261, "electronic_polarisability_Å3_per_formula_unit": 26.1, "electronic_permittivity_tensor": [[9.86, 0, 0], [0, 9.86, 0], [0, 0, 8.92]], "born_charges_e": [{"site": "Ag", "mean": 1.27, "tensor": [[1.2, 0, 0], [0, 1.22, 0], [0, 0, 1.4]]}, {"site": "Bi1", "mean": 5.85, "tensor": [[6.06, 0, 0], [0, 6.06, 0], [0, 0, 5.41]]}, {"site": "Bi2", "mean": 5.97, "tensor": [[6.35, 0, 0], [0, 6.35, 0], [0, 0, 5.19]]}, {"site": "O", "mean": -3.98, "tensor": [[-3.96, 0, 0], [0, -4.13, 0], [0, 0, -3.85]]}, {"site": "Se", "mean": -3.13, "tensor": [[-3.35, 0, 0], [0, -3.35, 0], [0, 0, -2.67]]}, {"site": "S", "mean": -3.27, "tensor": [[-3.39, 0, 0], [0, -3.39, 0], [0, 0, -3.03]]}]}, "structure": {"cell": {"a": 3.967, "c": 9.389}, "sites": [["Ag", "2c", 0.5, 0, 0], ["Bi", "1a", 0, 0, 0.356], ["Bi", "1b", 0.5, 0.5, 0.6194], ["O", "2c", 0.5, 0, 0.4865], ["Se", "1a", 0, 0, 0.7914], ["S", "1b", 0.5, 0.5, 0.1914]], "relaxed_in": "r²SCAN", "starting_structure": "a calculated one from the Open Quantum Materials Database"}, "ground_state": {"method": "r²SCAN", "program": "dft", "energy_above_hull_meV_per_atom": 6, "magnetic_order": "none"}, "notes_on_the_results": {"notes": ["Those differ slightly, which adds to the error of any difference between the runs, and can by itself fail a check.", "The field's k-mesh was a little too coarse. So HSE06's response is corrected by two thirds of the change that r²SCAN shows from that mesh to a converged one, since HSE06's electronic permittivity changed by about that share in our tests. Uncorrected, the mean electronic permittivity is 9.26.", "Where the gap without exact exchange is narrow or closed, as it is here, HSE06's electronic permittivity can be far off. In our test on PbS, as HSE06 relaxed it, it was 24% too low.", "Spin–orbit coupling may invert the bands, and these values, which leave it out, could then be far off."]}, "run_times": {"this_property": ["HSE06 single point (8 atoms, 64 k-points): 24 s on 16 vCPUs (Intel Xeon).", "HSE06 DFPT permittivity and Born charges with their ground state (8 atoms, 64 k-points): 7.7 min on 16 vCPUs (Intel Xeon).", "r²SCAN DFPT permittivity and Born charges with their ground state (8 atoms, 64 k-points): 2.3 min on 4 vCPUs (Intel Xeon).", "r²SCAN DFPT permittivity and Born charges with their ground state (8 atoms, 144 k-points, further k-points of its own for the field's response): 22 s on 16 vCPUs (AMD EPYC).", "Together these used 2.4 vCPU-hours."]}}